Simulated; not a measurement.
{"formula": "Zn7P10", "space_group": "Fdd2", "property": "elastic stiffness", "method": {"name": "r²SCAN, from the stresses under strains of about 1% with the atoms relaxed, at 0 K", "program": "dft", "known_error": "In our tests of r²SCAN on semiconductors and insulators without moments, the bulk modulus was typically 6% from the measured one (167 crystals), and the shear modulus 4%, mostly too high (57)."}, "notes": ["The constants are the independent ones, in Voigt's notation, with x along a and y in the plane of a and b.", "The first three moduli are a polycrystal's, as Hill's means of Reuss's and Voigt's bounds, and they give the sound speeds and the Debye temperature. The hydrostatic bulk modulus is a single crystal's, in the limit of zero pressure. The minimum conductivity is Cahill's estimate of what vibrations alone would carry in the same solid fully disordered, at high temperature, and isn't the crystal's.", "An elastically stable crystal can still have unstable vibrations.", "The remaining notes are on the crystal's structure and ground state.", "The gap in r²SCAN is typically 20 to 30% too narrow, by our tests."], "structure": {"cell": {"a": 21.507, "b": 26.074, "c": 4.36}, "sites": [["Zn", "8a", 0, 0, 0], ["Zn", "16b", 0.0002, 0.2019, 0.4709], ["Zn", "16b", 0.1117, 0.2896, 0.6666], ["Zn", "16b", 0.1204, 0.4226, 0.2698], ["P", "16b", 0.036, 0.1376, 0.821], ["P", "16b", 0.0416, 0.0611, 0.6375], ["P", "16b", 0.0439, 0.4402, 0.8615], ["P", "16b", 0.0497, 0.3696, 0.5967], ["P", "16b", 0.0798, 0.2482, 0.2149]], "relaxed_in": "r²SCAN", "starting_structure": "a calculated one from the Materials Cloud three-dimensional crystals database, as copied in the data set Massive Atomic Diversity"}, "values": {"bulk_modulus_GPa": 76.1, "shear_modulus_GPa": 47.4, "young_modulus_GPa": 118, "poisson_ratio": 0.24, "elastically_stable": true, "elastic_constants_GPa": {"C11": 146, "C12": 43.5, "C13": 59.7, "C22": 145, "C23": 47.0, "C33": 101, "C44": 63.3, "C55": 57.8, "C66": 45.1}, "density_g_per_cm3": 4.17, "hydrostatic_bulk_modulus_GPa": 75.2, "bulk_modulus_bounds_GPa": [75.2, 76.9], "shear_modulus_bounds_GPa": [45.5, 49.4], "universal_anisotropy_index": 0.45, "bulk_over_shear_modulus": 1.6, "young_moduli_along_x_y_z_GPa": [109, 121, 69.8], "linear_compressibilities_along_x_y_z_per_TPa": [3.12, 3.94, 6.24], "longitudinal_sound_speed_km_per_s": 5.78, "transverse_sound_speed_km_per_s": 3.37, "mean_sound_speed_km_per_s": 3.74, "debye_temperature_K": 425, "minimum_lattice_thermal_conductivity_W_per_m_K": 1.0}, "ground_state": {"method": "r²SCAN", "program": "dft", "energy_above_hull_meV_per_atom": 71, "magnetic_order": "none"}, "run_times": {"this_property": ["r²SCAN relaxation in a fixed cell for the elastic constants, 7 runs (34 atoms, 40 k-points): from 40 s (3 steps) to 90 s (5 steps) on 16 vCPUs (AMD EPYC), summing to 8.1 min."]}}